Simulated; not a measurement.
{"formula": "Mg2Ga2Te2S3", "space_group": "P-3m1", "property": "orbital make-up of the electronic states", "method": {"name": "r²SCAN+rVV10, with Löwdin's projections of the states", "program": "our DFT code", "known_error": "In our tests on 61 crystals, our DFT code and VASP agreed within 0.05 eV on a centre and 1 point on a share nine times in ten, but another choice of orbitals often changes a share by 10 to 60% of itself, and typically moves a centre by 0.1 eV, or by 0.3 for an early metal's d and 0.7 for a metal's p."}, "notes": ["Our DFT code projects the states on free atoms' orbitals, made orthogonal by Löwdin's method, and our own script averages over energy, so counts and shares are approximate.", "A shell's centre is the mean energy of the middle 80% of its filled states, over all its element's atoms, and its marks are the means around their 10% and 90% points. Its count includes its share of the bonds, so a formally empty shell has one too.", "Energies are from the valence-band top, and states are counted down to −17 eV. A shell may have gaps between its marks, so its centre is a mean and needn't be a level. Weight in a distant band can pull a mark far out, and the centre too.", "The shares of the highest filled and the lowest empty state are means over any states that are degenerate with them. Those within 0.3 eV can differ, since a flatter band nearby can outweigh that state.", "The rest of the states lies in shells that aren't named, such as most elements' outer s, or in no orbital, as between the atoms. Most metals' empty p shells aren't projected on, so their neighbours' counts and shares take in part of that weight.", "These states are calculated without spin–orbit coupling, which would split Te 5p.", "The remaining notes are on the crystal's structure and ground state.", "The gap in r²SCAN+rVV10 is typically 20 to 30% too narrow, by our tests.", "With spin–orbit coupling a gap in r²SCAN+rVV10 is usually too narrow, so it needn't be nearer the real one than the gap without."], "values": {"filled_shells": {"Ga 4s": {"electrons_per_atom": 1.1, "centre_eV": -7.35, "lower_mark_eV": -12.5, "upper_mark_eV": -4.3}, "Ga 4p": {"electrons_per_atom": 1.9, "centre_eV": null, "lower_mark_eV": null, "upper_mark_eV": -1.5}, "Te 5s": {"electrons_per_atom": 1.7, "centre_eV": -10.83, "lower_mark_eV": -12.4, "upper_mark_eV": -5.4}, "Te 5p": {"electrons_per_atom": 4.2, "centre_eV": -2.52, "lower_mark_eV": -5.8, "upper_mark_eV": -0.8}, "S 3p": {"electrons_per_atom": 5.2, "centre_eV": -2.17, "lower_mark_eV": -4.4, "upper_mark_eV": -0.7}}, "shares_within_0.3_eV_of_the_valence_band_top_percent": {"Te 5p": 63, "S 3p": 29, "Ga 4p": 6, "the rest": 2}, "shares_within_0.3_eV_of_the_conduction_band_bottom_percent": {"Ga 4s": 39, "Te 5p": 28, "S 3p": 13, "Ga 4p": 5, "Te 5s": 3, "the rest": 12}, "shares_of_the_highest_filled_state_percent": {"Te 5p": 72, "S 3p": 19, "Ga 4p": 7, "the rest": 2}, "shares_of_the_lowest_empty_state_percent": {"Ga 4s": 41, "Te 5p": 28, "S 3p": 13, "Te 5s": 3, "Ga 4p": 3, "the rest": 13}}, "structure": {"cell": {"a": 3.939, "c": 16.008}, "sites": [["Mg", "2d", "1/3", "2/3", 0.0922], ["Ga", "2d", "1/3", "2/3", 0.6932], ["Te", "2d", "1/3", "2/3", 0.3878], ["S", "1a", 0, 0, 0], ["S", "2d", "1/3", "2/3", 0.83]], "relaxed_in": "r²SCAN+rVV10", "starting_structure": "a calculated one, made by putting other elements into a structure from the Materials Project or the Crystallography Open Database and relaxing it with the learned potential PET-OMat"}, "ground_state": {"method": "r²SCAN+rVV10", "program": "our DFT code", "energy_above_hull_meV_per_atom": 22, "magnetic_order": "none"}, "notes_on_the_results": {"notes": ["Part of Ga 4p lies far down, among the s bands, which pull its lower mark down to −12.0 eV, and can pull its centre too, which comes out at −5.20 eV, so neither is given as a value."]}, "run_times": {"this_property": ["Our DFT code, r²SCAN+rVV10 single point with density of states (9 atoms, 192 k-points, 1,024-point k-mesh for the density of states): 15 s on 16 vCPUs (AMD EPYC)."]}}